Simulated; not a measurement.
{"formula": "Pb2Cl3F", "space_group": "C2/m", "property": "Bader charges", "method": {"name": "r²SCAN+rVV10, with Bader's analysis of the density", "program": "our DFT code", "known_error": "In our tests on over 100 crystals, our DFT code's and VASP's mean charges of an element differed by 0.01 e in the median, and by about 0.3 e at most, in perchlorates, where our DFT code's match a calculation with all the electrons."}, "notes": ["A Bader charge is not an oxidation state: in a salt it's usually smaller, and in an alloy it also counts how the atoms share the space.", "Our own script averages the atoms' charges, and gives any maximum of the density on a bond between two like atoms of a non-metal or metalloid to those atoms.", "The values leave out spin–orbit coupling.", "The remaining notes are on the crystal's structure and ground state.", "Without spin–orbit coupling, the gap in r²SCAN+rVV10 of a halide of Tl or Pb is typically about 10% too narrow.", "With spin–orbit coupling a gap in r²SCAN+rVV10 is usually too narrow, so it needn't be nearer the real one than the gap without."], "values": {"mean_charges_e": {"Pb": 1.4, "Cl": -0.66, "F": -0.82}, "mean_basin_volumes_Å3": {"Pb": 23.2, "Cl": 32.0, "F": 15.8}}, "structure": {"cell": {"a": 15.805, "b": 4.272, "c": 10.472, "beta": 114.34}, "sites": [["Pb", "4i", 0.1051, 0, 0.4332], ["Pb", "4i", 0.3634, 0, 0.1785], ["Cl", "4i", 0.1559, 0, 1.0093], ["Cl", "4i", 0.2775, 0, 0.3833], ["Cl", "4i", 0.4447, 0, 0.7698], ["F", "4i", 0.0664, 0, 0.6492]], "relaxed_in": "r²SCAN+rVV10", "starting_structure": "a calculated one from the Alexandria database"}, "ground_state": {"method": "r²SCAN+rVV10", "program": "our DFT code", "energy_above_hull_meV_per_atom": 100, "magnetic_order": "none"}, "run_times": {"this_property": ["Our DFT code, r²SCAN+rVV10 single point with Bader charges (12 atoms, 135 k-points): 15 s on 16 vCPUs (Intel Xeon)."]}}